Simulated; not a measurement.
{"formula": "Sc2RuAg2", "space_group": "I4/mmm", "property": "relaxed structure and formation energy", "method": {"name": "r²SCAN", "program": "dft", "known_error": "On alloys and other crystals with few anions or none in our tests, it missed measured formation enthalpies by 0.05 eV per atom and volumes by 1.5% on average. Its competing phases and elements may have used one too. Put on one zero, their energies agreed within 0.13 meV per atom in nine of ten, but about one magnetic run in fifty ended in another state."}, "notes": ["A learned potential took the relaxation's first steps, and DFT finished it. No distortion of lower symmetry was looked for, except any that an order of spins or orbitals brings, so the crystal may be unstable against one.", "The hull is built from a list of measured and predicted phases of these elements, in the same method. Most of those were relaxed by a learned potential and then loosely by DFT, which in a few left the potential's cell as it was.", "In our tests the cohesive energies of 22 transition metals missed by 0.4 eV per atom on average, and a compound carries its elements' errors in proportion.", "The states at the Fermi level are averaged over about 0.1 eV.", "The formation energy is relative to hcp Sc (ferromagnetic in r²SCAN, unlike the real metal; the moments lower it by about 40 meV per atom), hcp Ru and fcc Ag.", "Our list of phases has no other structure of this formula, so none was compared."], "structure": {"cell": {"a": 3.32, "c": 16.092}, "sites": [["Sc", "4e", 0, 0, 0.4065], ["Ru", "2a", 0, 0, 0], ["Ag", "4e", 0, 0, 0.2007]], "relaxed_in": "r²SCAN", "before_relaxation": {"source": "a guess, made by putting other elements into another crystal's structure, and relaxing or resizing it with learned potentials", "space_group": "I4/mmm", "cell": {"a": 3.336, "c": 15.953}, "sites": [["Sc", "4e", 0, 0, 0.4066], ["Ru", "2a", 0, 0, 0], ["Ag", "4e", 0, 0, 0.2014]]}}, "values": {"formation_energy_eV_per_atom": -0.449, "energy_above_hull_meV_per_atom": 0, "cohesive_energy_eV_per_atom": 4.47, "band_gap_eV": 0.0, "states_at_fermi_level_per_eV_per_atom": 0.49, "unenhanced_sommerfeld_coefficient_mJ_per_K2_per_mol_of_atoms": 1.15, "density_g_per_cm3": 7.62, "volume_Å3_per_atom": 17.73, "magnetic_order": "none", "dimensions_of_bonding": 3, "is_polar": false, "nearest_neighbours_Å": {"Sc–Ru": 2.79, "Ag–Ag": 2.83}, "neighbours": {"Sc": "4 Ru at 2.79 Å, 5 Ag (4 at 2.91 and 1 at 3.31 Å) and 5 Sc (1 at 3.01 and 4 at 3.32 Å)", "Ru": "8 Sc at 2.79 Å and 2 Ag at 3.23 Å", "Ag": "8 Ag (4 at 2.83 and 4 at 3.32 Å), 5 Sc (4 at 2.91 and 1 at 3.31 Å) and 1 Ru at 3.23 Å"}, "shortest_distances_of_other_pairs_Å": {"Ru–Ru": 3.32}, "lowest_mixture_of_other_formulas": [{"formula": "Sc3Ru2Ag", "space_group": "P4/mmm", "share_of_atoms": 0.4, "formation_energy_eV_per_atom": -0.557, "structure_is_from": "Alexandria"}, {"formula": "ScAg4", "space_group": "I4/m", "share_of_atoms": 0.333, "formation_energy_eV_per_atom": -0.187, "structure_is_from": "the Materials Project"}, {"formula": "Sc2RuAg", "space_group": "P4/mmm", "share_of_atoms": 0.267, "formation_energy_eV_per_atom": -0.524, "structure_is_from": "OQMD"}], "energy_above_that_mixture_meV_per_atom": -24}, "notes_on_the_results": {"notes": ["The relaxed crystal is itself among the listed phases, one built by analogy with a form of Sc₂RuCd₂.", "No lower state came from starting with parallel spins."]}, "run_times": {"relaxation_and_ground_state": ["The learned potential PET-MAD, first guess at the structure, which DFT may not use (5 atoms): 9 s on 4 vCPUs (Intel Xeon).", "r²SCAN single point, 5 runs (5 atoms): from 7 s (512 k-points, light settings) to 14 s (512 k-points, spin-polarised, light settings) on 4 vCPUs (AMD EPYC), summing to 54 s.", "r²SCAN relaxation (5 atoms, 512 k-points, 5 steps): 20 s on 4 vCPUs (AMD EPYC).", "r²SCAN single point with band energies (5 atoms, 576 k-points, bands at 218 k-points): 10 s on 4 vCPUs (AMD EPYC).", "Together these used 6.2 vCPU-minutes."]}}